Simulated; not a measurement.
{"formula": "SO2", "space_group": "Aea2", "property": "relaxed structure and formation energy", "method": {"name": "r²SCAN+rVV10", "program": "dft", "known_error": "On crystals of molecules or chains in our tests, it missed measured formation enthalpies by 0.07 eV per atom and volumes by 3% on average. Its competing phases and elements may have used any of our builds. Put on one zero, their energies agreed within 0.13 meV per atom in nine of ten, but about one magnetic run in fifty ended in another state."}, "notes": ["A learned potential took the relaxation's first steps, and DFT finished it. No distortion of lower symmetry was looked for, except any that an order of spins or orbitals brings, so the crystal may be unstable against one.", "The hull is built from a list of measured and predicted phases of these elements, in the same method. Most of those were relaxed by a learned potential and then loosely by DFT, which in a few left the potential's cell as it was.", "The cohesive energy is relative to free atoms, and not to free molecules.", "In a crystal of molecules, the gap in r²SCAN+rVV10 was typically 35 to 45% narrower than by G₀W₀ in our tests."], "values": {"formation_energy_eV_per_atom": -1.067, "energy_above_hull_meV_per_atom": 0, "cohesive_energy_eV_per_atom": 3.99, "band_gap_eV": 2.81, "gap_is_direct": false, "least_direct_gap_eV": 3.56, "density_g_per_cm3": 2.09, "volume_Å3_per_atom": 16.96, "magnetic_order": "none", "dimensions_of_bonding": 0, "is_polar": true, "nearest_neighbours_Å": {"S–O": 1.44}, "neighbours": {"S": "2 O at 1.44 Å (116° apart)", "O": "1 S at 1.44 Å"}, "lowest_mixture_of_other_formulas": [{"formula": "SO3", "space_group": "P2_1/c", "share_of_atoms": 0.889, "formation_energy_eV_per_atom": -1.164, "structure_is_from": "the Materials Project"}, {"formula": "S", "share_of_atoms": 0.111}], "energy_above_that_mixture_meV_per_atom": -32}, "measured": ["Measured at 143 K: a = 6.070 Å, b = 5.940 Å and c = 6.140 Å (Post et al., Acta Crystallographica, 1952; COD 9010972). The relaxed volume is 8.1% smaller. In the measured cell, the relaxed fractional coordinates put every atom within 0.04 Å of its measured place.", "The measured melting point is 198 K, at the triple point (quoted by Gao et al., Journal of Chemical and Engineering Data, 2016).", "Measured on SO2 (phase not stated): density 1.928 g/cm³ (82 K).", "Measured on SO2 (phase not stated): density 1.9 g/cm³.", "Measured: volume 18.45 Å³/atom (143 K, diffraction)."], "structure": {"cell": {"a": 5.861, "b": 5.793, "c": 5.995}, "sites": [["S", "4a", 0, 0, 0], ["O", "8b", 0.1438, 0.1538, 0.127]], "relaxed_in": "r²SCAN+rVV10", "before_relaxation": {"source": "a measured one from the Crystallography Open Database", "space_group": "Aea2", "cell": {"a": 6.07, "b": 5.94, "c": 6.14}, "sites": [["S", "4a", 0, 0, 0], ["O", "8b", 0.14, 0.15, 0.118]]}}, "notes_on_the_results": {"notes": ["Its volume ends 8% smaller than in the measured structure from which it began. The calculation leaves out thermal and zero-point expansion.", "The strongest bonds, judged by their lengths, form separate SO₂ groups, and the shortest contact between those is S–O at 2.99 Å.", "The formation energy is relative to orthorhombic S₈ and O₂ molecules.", "Another structure of this formula, one from Alexandria in space group P2_12_12_1, lies 1 meV per atom above the crystal, which counts as a tie, and has nearly the same volume.", "No moments survive from a start with parallel spins.", "The band gap is indirect, from the zone-boundary point k = (0, 0, 1) to Γ. The least direct gap lies at a point near k = (0, 0.27, 0). Here k is in the reciprocal axes of the conventional cell."]}, "run_times": {"relaxation_and_ground_state": ["r²SCAN+rVV10 single point (6 atoms, 96 k-points, spin-polarised): 7 s on 4 vCPUs (Intel Xeon 6975P-C).", "r²SCAN+rVV10 relaxation, 2 runs (6 atoms): 8 s (96 k-points, 9 steps) and 8 s (392 k-points, 2 steps) on 4 vCPUs.", "r²SCAN+rVV10 single point with band energies, 2 runs (6 atoms, 96 k-points): 3 s (bands at 15 k-points) and 6 s (bands at 110 k-points) on 4 vCPUs (Intel Xeon 6975P-C).", "Together these used 2.1 vCPU-minutes."]}}